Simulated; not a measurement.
{"formula": "ZnO", "space_group": "P6_3mc", "property": "a dopant's or impurity's charge states, levels and formation energy", "of": {"defect": "Al on Zn's site"}, "series": ["Guests on Zn's site in ZnO (P6_3mc)", "Al on Zn's site in different crystals"], "results": {"r²SCAN": {"method": {"name": "r²SCAN supercell at one k-point, searched from several starting structures in PBEsol, corrected for its size, and set against HSE06's band edges, with the energies of the states that are stable or nearly so from a larger supercell of 140 atoms", "program": "VASP 6.6.1 for the supercells and the alignment of the band edges, and our DFT code for the host's permittivities, gap in HSE06 and competing phases, with our own scripts for the search, the relaxations and the size correction", "known_error": "As it's run here, 16 levels of single donors were 0.12 eV from measured ones on average, or 39% of their mean depth. It gave no value for 4 more, which may be the harder ones. The tests of the method as it's run here weren't blind: the calculation, and our rules for which values count, were refined after results on those cases had been seen, though nothing was fitted to them. With earlier builds and no larger supercell, a blind test missed our pass mark on 20 donors, whose depths were 0.15 eV from measured ones on average (75% of the mean depth). Formation energies were checked only for 8 interstitial 3d metals in Si, and were 0.43 eV (16%) from measured ones on average, and mostly too low.", "formation_energies": "They are VASP's, all raised by 0.05 eV, which is our DFT code's difference from it on single points at a charge of +1, each with its own elements. That is because VASP's PAW files here are lighter."}, "values": {"host_band_gap_in_HSE06_eV": 2.54, "stable_charges": [1, 0], "further_charges_may_be_stable": true, "transition_levels": [{"charges": "+1/0", "rests_on": "a hydrogen-like model with r²SCAN's band mass", "above_valence_band_eV": 2.51, "below_conduction_band_eV": 0.03, "kind": "shallow donor"}], "formation_energy_with_fermi_level_at_valence_band_top_eV": {"+1": -2.3, "0": 0.21}, "formation_energy_with_fermi_level_in_mid_gap_eV": -1.03, "growth_for_these_energies": {"favours_the_defect": "most", "chemical_potentials_from_elements_at_0_K_eV": {"Al": -3.57, "Zn": 0.0}, "in_equilibrium_with": ["elemental Zn", "solid ZnAl₂O₄ from the Materials Project"]}}, "bader_charges": {"method": "Bader's partition of r²SCAN's density in our DFT code, on VASP's structures and spins, in units of e. They are usually much smaller than formal charges.", "by_the_cell's_charge": {"+1": {"guest": 2.57, "atom_that_it_replaces": 1.29, "nearest_neighbours": [{"element": "O", "count": 4, "mean_charge": -1.46, "in_the_perfect_crystal": -1.29}]}}}, "second_code": {"method": "Our DFT code repeated the stable states in r²SCAN as single points on VASP's structures and spins, with its own PAW files and its own energies of the elements. It then searched each for a lower electronic state, with the spin free and the atoms held. The structures, the band edges, any change in a larger supercell and any hydrogen-like estimate are taken from the first calculation, so those aren't checked.", "formation_energy_from_the_elements_in_mid_gap": {"VASP_eV": -4.65, "dft_eV": -4.6, "difference_as_percent": 1.1}, "search_by_charge": {"+1": "It found no state more than 0.05 eV lower."}}}, "HSE06": {"method": {"name": "HSE06 supercell at one k-point, with the atoms relaxed from where r²SCAN left them after a search in PBEsol, and corrected for its size, with r²SCAN's changes of energy in a larger supercell of 140 atoms", "program": "Our DFT code, after the semilocal runs in VASP 6.6.1, with our own scripts for the search, the relaxations and the size correction", "known_error": "As it's run here, 19 levels of single donors were 0.10 eV from measured ones on average, or 32% of their mean depth. It gave no value for 1 more, which may be the harder ones. The tests of the method as it's run here weren't blind: the calculation, and our rules for which values count, were refined after results on those cases had been seen, though nothing was fitted to them. With an earlier build of VASP, no larger supercell and the atoms held, a blind test missed our pass mark on 20 donors, whose depths were 0.13 eV from measured ones on average (59% of the mean depth)."}, "values": {"host_band_gap_eV": 2.54, "stable_charges": [1, 0], "further_charges_may_be_stable": true, "transition_levels": [{"charges": "+1/0", "rests_on": "a hydrogen-like model with r²SCAN's band mass", "above_valence_band_eV": 2.51, "below_conduction_band_eV": 0.03, "kind": "shallow donor"}]}}, "DD-RSH-CAM": {"method": {"name": "DD-RSH-CAM supercell at one k-point, with the atoms relaxed from where r²SCAN left them after a search in PBEsol, and corrected for its size, with r²SCAN's changes of energy in a larger supercell of 140 atoms", "program": "Our DFT code, after the semilocal runs in VASP 6.6.1, with our own scripts for the search, the relaxations and the size correction", "known_error": "As it's run here, 20 levels of single donors were 0.15 eV from measured ones on average, or 50% of their mean depth, and mostly too deep. The tests of the method as it's run here weren't blind: the calculation, and our rules for which values count, were refined after results on those cases had been seen, though nothing was fitted to them. With an earlier build of VASP, no larger supercell and the atoms held, a blind test missed our pass mark on 17 donors, whose depths were 0.19 eV from measured ones on average (79% of the mean depth)."}, "values": {"host_band_gap_eV": 3.94, "stable_charges": [1, 0], "further_charges_may_be_stable": true, "transition_levels": [{"charges": "+1/0", "rests_on": "a hydrogen-like model with r²SCAN's band mass", "above_valence_band_eV": 3.91, "below_conduction_band_eV": 0.03, "kind": "shallow donor"}]}}}, "agreement": "The functionals r²SCAN, HSE06 and DD-RSH-CAM agree that this defect can turn positive (a donor level), and that it is stable at a charge of +1 and 0. A level counts here however deep it is, and needn't dope the crystal. Further charges may be stable in each. The one level that can be compared is (+1/0): r²SCAN, HSE06 and DD-RSH-CAM make it shallow by the same hydrogen-like model, and differ by under 1% of the gap. These results aren't independent: the hybrids start from r²SCAN's structures and spins, or from each other's, and try no other charge, and r²SCAN takes HSE06's band edges.", "formation_energy_from_the_elements_in_mid_gap": {"about": "The guest comes from its element at 0 K, and any atom that it replaces returns to its own, so no compound limits their chemical potentials. The Fermi level is in the middle of HSE06's gap, and each method has its own lowest charge there. The elements have r²SCAN's structures and magnetic orders in each method, but for weak moments and moves worth under 0.05 eV, and any change that r²SCAN found in a larger supercell is added in each. Unless it's noted otherwise, the r²SCAN and rev-vdW-DF2 values are VASP's, shifted by our DFT code's difference from it on single points in r²SCAN. The HSE06 value comes from the same code and supercells as its levels, with no dispersion forces. The rev-vdW-DF2 value comes from single points in VASP on r²SCAN's structures and spins, at each charge within 0.5 eV of the lowest in r²SCAN. HSE06's and rev-vdW-DF2's formation energies haven't been checked against measurements.", "r²SCAN": {"program": "VASP, shifted towards our DFT code", "charge": 1, "energy_eV": -4.6}, "HSE06": {"program": "our DFT code", "charge": 1, "energy_eV": -4.58, "by_charge_with_fermi_level_at_valence_band_top_eV": {"+1": -5.86}}, "rev-vdW-DF2": {"program": "VASP, shifted towards our DFT code", "charge": 1, "energy_eV": -4.59}, "agreement": {"on_the_sign": "they agree", "spread_eV": 0.02, "spread_as_percent_of_the_mean_size": 0}}, "explaining_quantities": {"about": "These are for the first supercell, and the charges that came out stable, except those whose energy is only an estimate. Each functional relaxes from the last one's structure, and stops once it's predicted to gain under 8 meV more (16 in r²SCAN, after its first step), so distances may be a few hundredths of an Å off its own minimum, or still the last one's. One k-point can split bonds that should be equal, by as much as 6% for a soft centre in a narrow gap, and so a splitting of that size doesn't show a real distortion. A guest's move off its site may be false too. Orbitals are Kohn–Sham ones at the supercell's one k-point, which misses the band edges, and count from that functional's own valence-band top with no correction for the cell's charge, so they aren't transition levels. The nearest atoms needn't all be bonded.", "host_band_edges_on_r²SCAN's_structure_with_the_mean_potentials_aligned": {"r²SCAN": {"valence_band_top_eV": 0.0, "conduction_band_bottom_eV": 1.23}, "HSE06": {"valence_band_top_eV": -0.91, "conduction_band_bottom_eV": 1.63}}, "host_static_permittivity_in_r²SCAN_principal_values": [8.8, 8.8, 9.7], "r²SCAN": {"moments_and_shares": "within VASP's atomic spheres", "nearest_atoms_of_the_replaced_atom_Å": {"O": [1.97, 1.97, 1.97, 1.98]}, "by_charge": {"+1": {"nearest_atoms_Å": {"O": [1.79, 1.79, 1.79, 1.79]}, "guest_off_its_site_Å": 0.01, "largest_move_of_a_host_atom_Å": 0.19, "the_cell's_moment_μB": 0, "highest_filled_orbital": {"eV": -0.18, "percent_on_the_guest": 0}, "lowest_empty_orbital": {"eV": 2.05, "percent_on_the_guest": 0}}}}, "HSE06": {"moments_and_shares": "Hirshfeld's and Voronoi's, in our DFT code", "nearest_atoms_of_the_replaced_atom_Å": {"O": [1.97, 1.97, 1.97, 1.98]}, "by_charge": {"+1": {"nearest_atoms_Å": {"O": [1.79, 1.79, 1.79, 1.79]}, "guest_off_its_site_Å": 0.01, "largest_move_of_a_host_atom_Å": 0.19, "the_cell's_moment_μB": 0, "highest_filled_orbital": {"eV": -0.2, "percent_on_the_guest": 0}, "lowest_empty_orbital": {"eV": 3.33, "percent_on_the_guest": 1}}}}, "DD-RSH-CAM": {"moments_and_shares": "Hirshfeld's and Voronoi's, in our DFT code", "nearest_atoms_of_the_replaced_atom_Å": {"O": [1.97, 1.97, 1.97, 1.98]}, "by_charge": {"+1": {"nearest_atoms_Å": {"O": [1.78, 1.78, 1.78, 1.78]}, "guest_off_its_site_Å": 0.01, "largest_move_of_a_host_atom_Å": 0.2, "the_cell's_moment_μB": 0, "highest_filled_orbital": {"eV": -0.21, "percent_on_the_guest": 0}, "lowest_empty_orbital": {"eV": 4.73, "percent_on_the_guest": 1}}}}}, "structure": {"host": {"relaxed_in": "r²SCAN", "relaxed_by": "our DFT code", "cell": {"a": 3.235, "c": 5.212}, "sites": [["Zn", "2b", "1/3", "2/3", 0], ["O", "2b", "1/3", "2/3", 0.3796]], "starting_structure": "a measured one from the Crystallography Open Database"}, "defect_in_r²SCAN": {"supercell_vectors_Å": [[9.706, 0.0, 0.0], [4.853, 8.406, 0.0], [0.0, 0.0, 10.423]], "the_16_nearest_atoms_from_the_guest_by_charge_Å": {"+1": [["O", -0.01, 0.0, 1.79], ["O", 1.47, -0.84, -0.58], ["O", -1.47, -0.84, -0.58], ["O", 0.0, 1.7, -0.58], ["Zn", 1.62, -0.94, 2.59], ["Zn", -0.01, 1.88, 2.6], ["Zn", -1.64, -0.94, 2.6], ["Zn", 1.61, -0.94, -2.62], ["Zn", -0.01, 1.86, -2.62], ["Zn", -1.63, -0.94, -2.62], ["O", -0.01, 0.0, -3.22], ["Zn", 1.61, -2.81, -0.01], ["Zn", -1.62, -2.81, -0.01], ["Zn", 3.24, 0.02, -0.01], ["Zn", -3.24, 0.01, -0.01], ["Zn", -1.63, 2.81, -0.01]]}}}, "notes": {"on all the methods": ["Charges from +1 to −1 were calculated, in a supercell of 72 atoms whose images lie 9.7 Å apart. There, at one mean-value k-point, away from Γ, VASP relaxed 14 defect structures with PBEsol, and then, with r²SCAN, the best at each charge that the defect held. A relaxation stops, often at its first step in the second functional, once it is predicted to gain under 4 meV more in the first or 8 meV in the second (16 after its first step), and that gain is counted. One that runs out of steps may have up to 50 meV left. The size correction (after Kumagai and Oba) uses a static permittivity of 8.8 to 9.7 by axis. Of the structures in PBEsol, 4 began from random distortions, at a charge of +1. Where PBEsol left other forms near the best there, the lowest few were relaxed in r²SCAN too. That stage found no clearly lower state that is counted.", "At a charge of −1 the extra electrons spread widely from each of the search's usual starting structures that settled in PBEsol, whose conduction band lies too low. So four distorted starting structures were relaxed again at a k-point where that band lies 1.32 eV higher. None gave a settled structure with those electrons localised in the gap. A DX centre isn't ruled out.", "Only the nearest neighbours are listed, so longer bonds may be left out.", "Every value leaves out spin–orbit coupling, which in r²SCAN narrows the host's gap by 0.02 eV (2%).", "The host was relaxed with its symmetry kept. On a coarser k-mesh that both codes took, VASP's gap with the supercell's PAW files differs from our DFT code's in HSE06 by −0.058 eV (−2.3%), and in DD-RSH-CAM by −0.083 eV (−2.1%). The conduction-band bottom is set by our DFT code's gap, so depths below it from VASP's cells would change by as much against VASP's own.", "DD-RSH-CAM's share of exact exchange comes from the electronic permittivity in r²SCAN, and wasn't made self-consistent. Fitted to the screening in the random-phase approximation on r²SCAN's bands, its inverse range is 1.40 Å⁻¹.", "The search can still miss a lower structure. In 91 settled defects of a random sample, twelve further random starting structures at each charge that they held lowered the least energy at some Fermi level by over 0.1 eV in 11, in r²SCAN's first supercell. The median of those falls was 0.4 eV (17% of the gap), and the largest 1.9 eV. Counting unstable charges too, 27 of 424 states fell by over 0.1 eV. This record's values include no such further random structures.", "To scale any error here, 0.1 eV is 3.9% of this crystal's gap in HSE06. The tests and other runs of ours that the methods' notes cite mostly used earlier builds of the programs."], "on r²SCAN": ["Aligned by the mean electrostatic potential, HSE06's valence-band top lies 0.92 eV below r²SCAN's, and its conduction-band bottom 0.40 eV above r²SCAN's, whose gap is 1.23 eV with the supercell's settings. Unless it is said below, a deep level stays put while those edges move, so its depth changes by that edge's shift.", "With r²SCAN, VASP also relaxed the states that are stable or nearly so in a larger supercell, of 140 atoms whose images lie 12.4 Å apart, and corrected them likewise. That changed their energies by −0.04 eV at +1. The results include those changes, while the structures are the first cell's. Any other charge takes the change of the nearest one that was repeated. Counting from the valence-band top, the first cell alone gave (+1/0) shallow, about 0.034 eV from the conduction-band bottom by a hydrogen-like model.", "The level (+1/0) is shallow: no deeper state of its electron was found by a search that began in PBEsol, and a hydrogen-like model with a calculated band mass of 0.2 free-electron masses binds it by roughly 0.034 eV.", "At a charge of +1, it has 4 O at 1.79 Å, where Zn had 4 O at 1.97 Å.", "O₂ is taken as no richer than at 1000 K and 1 bar, and all else is at 0 K. With the Fermi level less than 2.30 eV above the valence-band top its energy is below zero, so it would form until it had pushed the Fermi level back.", "HSE06 often makes so wide a gap too narrow, by a few tenths of an eV or, in the widest, by over 2 eV, so levels may lie further from one edge or both than is given, and one just inside the true gap may be missed. The edges' error also passes into the formation energies of charged states, and of those with a shallow or localised carrier.", "The chemical potentials rest on energies at 0 K in r²SCAN, by our DFT code, of the elements, the host and any competing phases, each relaxed within its symmetry and searched for lower magnetic states in small cells. Those phases were picked from lists of known and predicted crystals by earlier calculations and learned potentials' estimates, so one may have been missed. Unmeasured cells that seem to be only the host with a little of the guest weren't counted."], "on HSE06": ["Our DFT code then relaxed the perfect cell and two of the defect's structures in HSE06, on the same lattice. The perfect cell's atoms moved by up to 0.01 Å, which gained 0.00 eV, and the defect's structures were given the same moves beforehand. The valence-band top and the gap of 2.54 eV are HSE06's by our DFT code for the crystal's own cell, whose atoms were relaxed likewise, but on a k-mesh and with its symmetry kept. That hardly changed the gap.", "At each structure's end our DFT code searched for a lower electronic state, with the net spin free. The atoms were held in that search, so it can miss a state that is lower only once they have moved. For the states that count it found none more than 0.03 eV lower.", "With r²SCAN, VASP also relaxed the states that are stable or nearly so in a larger supercell, of 140 atoms whose images lie 12.4 Å apart, and corrected them likewise. That changed their energies by −0.04 eV at +1. HSE06 wasn't run in that cell, and its energies at those charges are given the same changes. Any other charge takes the change of the nearest one that was repeated.", "As the Fermi level rises through the gap, the defect's charge goes from +1 to 0. (+1/0) is shallow: no deeper state of its electron was found, and a hydrogen-like model with a calculated band mass of 0.2 free-electron masses binds it by roughly 0.034 eV. No negative state was found to be stable in the gap.", "Counting from the valence-band top, the study from r²SCAN's energies, in the same gap, has (+1/0) shallow, about 0.034 eV from the conduction-band bottom by a hydrogen-like model.", "At a charge of +1, it has 4 O at 1.79 Å, where Zn had 4 O at 1.97 Å.", "In HSE06 some of the charge is in a band at a charge of 0, so that state is left out.", "The defect's own relaxation in HSE06 gained 0.00 eV at +1.", "These further numbers aren't settled. A state at a charge of 0 isn't counted, since some of the charge is in a band. If it is counted, then by HSE06's own states, at +1 and 0, (+1/0) lies 0.47 eV inside the conduction band. The energy of so spread an electron depends on the cell. At its one k-point, the perfect crystal's lowest empty level lies 0.87 eV above the conduction-band bottom, and the electron gains up to 0.15 eV by exchange with itself.", "A shallow level's depth isn't the hybrid's own, since the model takes the mass and permittivity that the study in r²SCAN used. HSE06 often makes so wide a gap too narrow, by a few tenths of an eV or, in the widest, by over 2 eV, so levels may lie further from one edge or both than is given, and one just inside the true gap may be missed."], "on DD-RSH-CAM": ["Our DFT code then relaxed the perfect cell and two of the defect's structures in DD-RSH-CAM, on the same lattice. The perfect cell's atoms moved by up to 0.01 Å, which gained 0.01 eV, and the defect's structures were given the same moves beforehand. The valence-band top and the gap of 3.94 eV are DD-RSH-CAM's by our DFT code for the crystal's own cell, whose atoms were relaxed likewise, but on a k-mesh and with its symmetry kept. That hardly changed the gap. DD-RSH-CAM's share of exact exchange falls from 100% at short range to 23% at long range, which is the inverse of the crystal's electronic permittivity, and is half way between at 0.3 Å.", "At each structure's end our DFT code searched for a lower electronic state, with the net spin free. The atoms were held in that search, so it can miss a state that is lower only once they have moved. For the states that count it found none more than 0.03 eV lower.", "With r²SCAN, VASP also relaxed the states that are stable or nearly so in a larger supercell, of 140 atoms whose images lie 12.4 Å apart, and corrected them likewise. That changed their energies by −0.04 eV at +1. DD-RSH-CAM wasn't run in that cell, and its energies at those charges are given the same changes. Any other charge takes the change of the nearest one that was repeated.", "As the Fermi level rises through the gap, the defect's charge goes from +1 to 0. (+1/0) is shallow: no deeper state of its electron was found, and a hydrogen-like model with a calculated band mass of 0.2 free-electron masses binds it by roughly 0.034 eV. No negative state was found to be stable in the gap.", "Counting from the valence-band top, the study from r²SCAN's energies, in HSE06's gap of 2.5 eV, has (+1/0) shallow, about 0.034 eV from the conduction-band bottom by a hydrogen-like model.", "At a charge of +1, it has 4 O at 1.78 Å, where Zn had 4 O at 1.97 Å.", "In DD-RSH-CAM some of the charge is in a band at a charge of 0, so that state is left out.", "The defect's own relaxation in DD-RSH-CAM gained 0.01 eV at +1.", "These further numbers aren't settled. A state at a charge of 0 isn't counted, since some of the charge is in a band. If it is counted, then by DD-RSH-CAM's own states, at +1 and 0, (+1/0) lies 0.18 eV inside the conduction band. The energy of so spread an electron depends on the cell. At its one k-point, the perfect crystal's lowest empty level lies 0.88 eV above the conduction-band bottom, and the electron gains up to 0.43 eV by exchange with itself.", "A shallow level's depth isn't the hybrid's own, since the model takes the mass and permittivity that the study in r²SCAN used. In our tests on oxides of Zn, Cd or main-group metals, DD-RSH-CAM's gap was usually wider than the measured one, in nine of them by 0.7 eV on average. So this gap may be too wide, and levels may lie nearer one edge or both than is given."]}, "run_times": ["HSE06 single point, with a search for lower states, in our DFT code (72 atoms): 217 s on 8 vCPUs (AMD EPYC).", "HSE06 relaxation, with a search for lower states, in our DFT code (72 atoms): 137 s on 8 vCPUs (AMD EPYC).", "HSE06 band edges of the host in our DFT code (4 atoms): 7 s on 16 vCPUs (AMD EPYC).", "HSE06 relaxation of the host's own cell in our DFT code (4 atoms): 24 s on 8 vCPUs (Intel Xeon).", "HSE06 band edges of the host in our DFT code (4 atoms): 31 s on 8 vCPUs (Intel Xeon).", "HSE06 relaxation, with a search for lower states, in our DFT code (72 atoms): 17 s on one H200.", "HSE06 relaxation, with a search for lower states, in our DFT code (72 atoms): 24 s on one H100.", "DD-RSH-CAM single point, with a search for lower states, in our DFT code (72 atoms): 311 s on 8 vCPUs (AMD EPYC).", "DD-RSH-CAM relaxation, with a search for lower states, in our DFT code (72 atoms): 222 s on 8 vCPUs (AMD EPYC).", "DD-RSH-CAM band edges of the host in our DFT code (4 atoms): 9 s on 16 vCPUs (AMD EPYC).", "DD-RSH-CAM relaxation of the host's own cell in our DFT code (4 atoms): 46 s on 8 vCPUs (Intel Xeon).", "DD-RSH-CAM band edges of the host in our DFT code (4 atoms): 44 s on 8 vCPUs (Intel Xeon).", "DD-RSH-CAM relaxation, with a search for lower states, in our DFT code (72 atoms): 23 s on one H200.", "DD-RSH-CAM relaxation, with a search for lower states, in our DFT code (72 atoms): 24 s on one H100.", "HSE06 single point of a reference in our DFT code, 2 runs (1 to 2 atoms): 11 to 28 s each on 8 vCPUs (AMD EPYC).", "r²SCAN single point, with a search for lower states, in our DFT code, 2 runs (72 atoms): 30 s each on 8 vCPUs (AMD EPYC).", "r²SCAN single point of a reference in our DFT code, 2 runs (1 to 2 atoms): 3 to 6 s each on 8 vCPUs (AMD EPYC)."]}